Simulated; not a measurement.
{"material": "amorphous SiO₂/largely crystalline HfO₂ with an oxide layer of 75% Ag and 25% Mo", "family": "dipole layers between amorphous silica and largely crystalline hafnia", "design": {"dopant": "Mo", "codopant": "Ag", "share": 75}, "added_cations_1e14_per_cm2": {"Ag": 5.44, "Mo": 1.81}, "method": "Learned potentials made this structure. NEP89 quenched the two films, and PET-MAD relaxed them, and then, with every mass set to 25 u, melted the middle of the stack at 5000 K, held it at 3200 K for 4.5 ps, cooled it to 1400 K in 9 ps and then to 100 K, and relaxed it. r²SCAN at 500 eV (PAW, Γ point, dipole correction) then relaxed it for up to 12 steps, towards 0.12 eV/Å. Atoms tagged 0 stayed where the potentials put them, and those tagged 2 moved as one body. The undoped stacks' and crystalline oxides' values were calculated beforehand in the DFT code, with the same PAW files. A threshold shift is the vacuum step of a blank, which is the same stack with a layer of HfO₂, less this stack's.", "check_against_measurements": "This method missed its check: for six elements, differences between mean shifts were 0.32 V off, where 0.25 was allowed and predicting no change gives 0.44. That supports a large change's direction, and not its size. The other quantities are unchecked. No measured shift was compared for Ag. No measured shift was compared for Mo.", "limits": "There is no silicon channel, gate metal or fixed charge, and the layer was put at the interface by hand. The potentials have no explicit long-range electrostatics. PET-MAD's energies favour large dipoles more than r²SCAN's do, so it probably exaggerates differences between layers. The slab's free faces can set its gap. The melt's height is fixed by an assumed volume for each oxide, which the added thickness mostly repeats.", "note": "This is one small glass. Its step scatters from glass to glass by 0.6 to 1.2 V, depending on the layer, so only the mean of many is a prediction. A state's shares are as the DFT code divides it among the atoms, and another division would give other shares.", "zero_of_the_shifts": "The blank only adds HfO₂ to HfO₂, which should shift nothing, yet its vacuum step lies 0.26 ± 0.05 V from that of the stack with no layer, for an unknown cause. So the zero of these shifts is unsure by about that much, and those from the blank were mostly more negative than the measured ones.", "threshold_shift_of_all_cells_V": {"mean": -0.892, "standard_error": 0.084, "cells": 124, "mean_from_the_stack_with_no_layer": -0.617}, "r2SCAN": {"vacuum_step_hafnia_less_silica_eV": -0.457, "slab_gap_eV": 2.423, "highest_filled_state_shares": {"O": 0.62, "Si": 0.0, "Hf": 0.03, "Mo": 0.02, "Ag": 0.33}, "lowest_empty_state_shares": {"O": 0.4, "Si": 0.02, "Hf": 0.01, "Mo": 0.46, "Ag": 0.11}, "threshold_shift_V": -0.958, "largest_force_left_eV_per_angstrom": 0.082, "dopants": {"Ag": {"effective_coordination_number": 2.91, "oxygen_bond_angstrom": 2.291, "share_of_its_oxygens_on_Si": 0.86, "share_of_its_oxygens_on_Hf": 0.57}, "Mo": {"effective_coordination_number": 3.83, "oxygen_bond_angstrom": 1.802, "share_of_its_oxygens_on_Si": 0.33, "share_of_its_oxygens_on_Hf": 0.67}}, "Si_O_Si_bridges": 40, "oxygens_on_one_Si": 16, "O_O_bonds": 0}, "structure_from_the_learned_potentials": {"cell_angstrom": [10.5, 10.5, 29.0], "elements": "O O O O O Si Si O Si Si Si O Si Si O O O Si O Si Si O O Si Si Si O O O O O Si O O O O O O O O Si O O O Si O O O O O O O O Si O O O Si Si O Si Si Si O Si O Si O O O O O Hf O O O Hf O Hf O O O O O O O Hf O O O Hf Hf O O O O Hf O O O O O O Hf Hf O Hf O Hf O O Hf O O Hf Hf O O Hf O Hf O Hf O Hf O Hf O O Hf O Hf O O Hf O O O O O O O Hf Hf Mo O Mo Ag Ag Ag O O O Ag O O Ag O Ag O O", "tags": "10101100000011110010110100110001001100111010000101011100101101001011011021122222121211221221222121211111111222211122211221121112221212122121121111111111111111111", "positions_angstrom": [[0.186, 7.206, 11.263], [6.463, 9.793, 5.312], [8.127, 5.926, 12.546], [7.145, 3.904, 5.693], [9.202, 4.738, 10.328], [9.296, 0.87, 9.104], [5.062, 9.721, 6.15], [4.737, 3.018, 6.236], [2.286, 0.317, 6.23], [1.471, 7.931, 7.499], [6.609, 5.971, 8.585], [3.157, 4.156, 7.966], [0.43, 4.99, 15.128], [8.176, 5.978, 14.198], [1.422, 8.12, 9.124], [5.1, 4.453, 12.992], [5.326, 6.929, 8.211], [5.747, 4.28, 6.428], [2.65, 8.122, 11.506], [3.699, 2.698, 7.426], [1.594, 7.271, 10.522], [5.038, 3.305, 10.714], [3.79, 0.089, 5.594], [5.747, 3.28, 12.156], [8.681, 3.822, 6.261], [6.807, 9.943, 8.58], [9.878, 10.291, 10.184], [0.799, 6.524, 15.407], [4.597, 8.189, 6.041], [6.177, 4.528, 7.979], [0.676, 4.201, 8.605], [3.918, 2.361, 10.106], [8.748, 3.639, 7.881], [8.982, 10.395, 5.373], [5.458, 1.769, 12.75], [6.859, 5.807, 10.202], [1.889, 9.407, 6.942], [8.011, 6.479, 7.865], [9.76, 2.27, 9.8], [7.661, 0.806, 8.968], [2.143, 4.427, 9.223], [4.516, 2.015, 8.645], [0.855, 9.596, 16.503], [9.978, 0.842, 7.589], [9.97, 1.032, 5.974], [5.452, 10.163, 7.689], [8.366, 7.775, 5.55], [2.488, 3.138, 10.164], [2.732, 6.909, 7.247], [2.883, 1.87, 13.412], [0.962, 0.732, 5.366], [4.532, 7.351, 13.174], [3.767, 4.026, 15.138], [3.334, 8.457, 12.986], [9.45, 2.54, 5.614], [2.49, 1.681, 7.103], [7.313, 3.59, 11.818], [7.912, 9.303, 5.891], [4.019, 1.002, 12.63], [6.741, 9.012, 9.874], [9.066, 6.73, 6.605], [7.887, 5.0, 11.229], [4.341, 6.862, 6.901], [4.889, 5.607, 5.996], [10.158, 0.197, 16.145], [9.337, 5.275, 5.923], [9.723, 3.74, 9.157], [3.62, 1.018, 11.008], [0.046, 7.358, 6.935], [2.245, 5.818, 10.053], [9.312, 4.93, 14.761], [7.828, 9.237, 7.525], [9.556, 9.351, 22.148], [9.212, 4.054, 17.951], [6.855, 2.378, 19.848], [0.169, 0.602, 21.868], [6.888, 7.601, 23.239], [5.736, 2.351, 23.678], [4.297, 2.349, 22.158], [2.928, 9.343, 23.62], [6.38, 8.767, 16.501], [0.484, 5.852, 23.684], [2.442, 1.828, 16.093], [5.737, 5.855, 23.678], [6.761, 5.672, 14.897], [4.194, 9.359, 19.973], [6.888, 4.102, 23.244], [2.927, 5.846, 23.632], [4.217, 0.729, 18.046], [0.17, 4.1, 21.871], [9.553, 2.352, 22.151], [2.932, 7.758, 19.455], [2.891, 0.6, 21.673], [5.416, 4.099, 21.862], [2.928, 2.342, 23.637], [3.653, 6.538, 15.783], [9.555, 5.852, 22.147], [3.791, 2.277, 20.139], [0.484, 2.349, 23.688], [9.164, 10.3, 17.448], [9.244, 5.843, 20.095], [2.311, 8.505, 14.216], [9.369, 9.386, 20.021], [7.933, 0.748, 19.544], [0.239, 2.829, 18.045], [1.662, 9.307, 19.853], [8.253, 8.666, 16.207], [5.418, 7.598, 21.853], [4.299, 5.848, 22.157], [2.894, 7.587, 21.672], [8.175, 2.355, 23.616], [7.988, 7.354, 19.575], [9.432, 2.17, 19.763], [6.762, 3.538, 17.546], [1.636, 7.597, 23.257], [1.635, 4.096, 23.264], [8.144, 4.101, 21.659], [9.027, 7.752, 17.805], [4.848, 5.773, 14.446], [8.144, 0.606, 21.659], [6.885, 0.602, 23.241], [1.142, 1.007, 18.625], [2.832, 0.562, 19.546], [8.175, 9.352, 23.609], [3.261, 4.098, 19.513], [4.068, 9.932, 12.946], [5.404, 9.559, 18.093], [2.892, 4.089, 21.68], [0.485, 9.349, 23.685], [4.301, 9.348, 22.15], [3.695, 8.42, 17.654], [1.637, 0.597, 23.259], [4.152, 3.444, 17.837], [0.172, 7.602, 21.863], [7.899, 4.148, 19.44], [5.736, 9.351, 23.671], [8.176, 5.855, 23.611], [1.444, 4.014, 19.029], [8.146, 7.599, 21.656], [3.835, 5.972, 19.939], [6.8, 5.846, 19.268], [5.414, 0.601, 21.856], [0.17, 9.126, 18.522], [2.226, 7.782, 16.19], [2.396, 3.011, 14.886], [9.28, 10.079, 14.902], [5.507, 2.28, 17.397], [1.542, 0.067, 10.484], [5.752, 7.99, 11.422], [8.304, 3.047, 15.937], [10.292, 1.772, 16.172], [1.376, 7.447, 18.126], [1.208, 4.221, 13.887], [9.504, 10.187, 12.493], [8.575, 7.482, 14.611], [6.68, 0.757, 17.841], [8.776, 8.125, 10.49], [6.871, 9.188, 19.399], [0.119, 7.79, 13.394], [5.409, 2.027, 15.726], [1.041, 3.986, 16.267]]}, "structure_after_r2SCAN": {"cell_angstrom": [10.5, 10.5, 29.0], "elements": "O O O O O Si Si O Si Si Si O Si Si O O O Si O Si Si O O Si Si Si O O O O O Si O O O O O O O O Si O O O Si O O O O O O O O Si O O O Si Si O Si Si Si O Si O Si O O O O O Hf O O O Hf O Hf O O O O O O O Hf O O O Hf Hf O O O O Hf O O O O O O Hf Hf O Hf O Hf O O Hf O O Hf Hf O O Hf O Hf O Hf O Hf O Hf O O Hf O Hf O O Hf O O O O O O O Hf Hf Mo O Mo Ag Ag Ag O O O Ag O O Ag O Ag O O", "tags": "10101100000011110010110100110001001100111010000101011100101101001011011021122222121211221221222121211111111222211122211221121112221212122121121111111111111111111", "positions_angstrom": [[0.243, 7.152, 11.202], [6.463, 9.793, 5.312], [8.053, 5.884, 12.46], [7.145, 3.904, 5.693], [9.227, 4.77, 10.284], [9.276, 0.882, 9.079], [5.062, 9.721, 6.15], [4.737, 3.018, 6.236], [2.286, 0.317, 6.23], [1.471, 7.931, 7.499], [6.609, 5.971, 8.585], [3.157, 4.156, 7.966], [0.468, 4.896, 14.765], [8.209, 5.995, 14.096], [1.433, 8.12, 9.106], [5.427, 4.329, 13.028], [5.326, 6.929, 8.211], [5.747, 4.28, 6.428], [2.776, 8.048, 11.367], [3.699, 2.698, 7.426], [1.649, 7.234, 10.469], [4.964, 3.312, 10.746], [3.79, 0.089, 5.594], [5.855, 3.158, 12.076], [8.681, 3.822, 6.261], [6.807, 9.943, 8.58], [9.877, 10.263, 10.094], [0.921, 6.417, 14.898], [4.597, 8.189, 6.041], [6.177, 4.528, 7.979], [0.676, 4.201, 8.605], [3.894, 2.329, 10.111], [8.748, 3.639, 7.881], [8.982, 10.395, 5.373], [5.553, 1.641, 12.614], [6.843, 5.768, 10.179], [1.889, 9.407, 6.942], [8.011, 6.479, 7.865], [9.75, 2.267, 9.795], [7.644, 0.826, 8.942], [2.144, 4.395, 9.217], [4.516, 2.015, 8.645], [0.863, 9.441, 15.968], [9.978, 0.842, 7.589], [9.97, 1.032, 5.974], [5.452, 10.163, 7.689], [8.366, 7.775, 5.55], [2.455, 3.085, 10.138], [2.732, 6.909, 7.247], [2.967, 1.499, 13.531], [0.962, 0.732, 5.366], [4.63, 7.169, 13.068], [3.672, 3.929, 14.77], [3.516, 8.342, 12.809], [9.45, 2.54, 5.614], [2.49, 1.681, 7.103], [7.393, 3.452, 11.608], [7.912, 9.303, 5.891], [4.122, 0.852, 12.595], [6.776, 9.014, 9.866], [9.066, 6.73, 6.605], [7.887, 4.942, 11.163], [4.341, 6.862, 6.901], [4.889, 5.607, 5.996], [10.306, 0.143, 15.612], [9.337, 5.275, 5.923], [9.73, 3.735, 9.15], [3.602, 0.984, 11.003], [0.046, 7.358, 6.935], [2.293, 5.785, 10.015], [9.343, 4.887, 14.508], [7.828, 9.237, 7.525], [9.652, 9.244, 21.68], [9.392, 3.799, 17.475], [6.946, 2.314, 19.144], [0.265, 0.494, 21.401], [6.984, 7.494, 22.771], [5.833, 2.244, 23.21], [4.393, 2.242, 21.691], [3.024, 9.236, 23.153], [6.343, 8.626, 16.044], [0.58, 5.745, 23.216], [2.507, 2.132, 16.362], [5.833, 5.748, 23.21], [6.845, 5.754, 14.895], [4.283, 9.248, 19.531], [6.985, 3.995, 22.776], [3.023, 5.739, 23.164], [4.356, 0.634, 17.662], [0.266, 3.993, 21.404], [9.65, 2.245, 21.683], [2.978, 7.651, 19.043], [2.987, 0.493, 21.205], [5.513, 3.992, 21.394], [3.024, 2.235, 23.169], [3.65, 6.312, 15.686], [9.651, 5.745, 21.679], [3.907, 2.155, 19.681], [0.581, 2.242, 23.22], [9.342, 10.478, 16.988], [9.364, 5.741, 19.599], [2.471, 8.482, 13.997], [9.456, 9.336, 19.55], [8.063, 0.634, 19.054], [0.451, 2.617, 17.591], [1.761, 9.203, 19.511], [8.224, 8.801, 15.863], [5.514, 7.491, 21.385], [4.396, 5.74, 21.69], [2.99, 7.48, 21.205], [8.272, 2.248, 23.148], [8.118, 7.276, 19.085], [9.558, 2.023, 19.35], [7.032, 3.434, 16.793], [1.733, 7.49, 22.79], [1.731, 3.989, 22.796], [8.241, 3.994, 21.191], [9.092, 7.853, 17.355], [4.947, 5.656, 14.406], [8.24, 0.498, 21.191], [6.981, 0.495, 22.774], [1.194, 0.69, 18.147], [2.966, 0.431, 19.111], [8.272, 9.245, 23.141], [3.413, 3.977, 19.073], [4.332, 9.766, 12.746], [5.46, 9.452, 17.665], [2.988, 3.982, 21.212], [0.582, 9.242, 23.217], [4.398, 9.241, 21.682], [3.699, 8.397, 17.25], [1.733, 0.49, 22.792], [4.535, 3.465, 17.512], [0.269, 7.495, 21.396], [8.084, 4.079, 18.914], [5.833, 9.244, 23.204], [8.273, 5.748, 23.143], [1.581, 3.726, 18.669], [8.243, 7.492, 21.189], [3.921, 5.873, 19.483], [6.987, 5.755, 18.641], [5.511, 0.494, 21.389], [0.322, 9.203, 18.112], [2.258, 7.647, 15.862], [2.339, 2.842, 14.803], [9.234, 10.151, 14.467], [5.774, 2.203, 16.994], [1.522, 0.057, 10.516], [6.009, 7.895, 11.474], [8.595, 2.756, 15.374], [10.725, 1.668, 15.425], [1.392, 7.405, 17.75], [1.182, 3.924, 13.638], [9.456, 10.311, 12.272], [8.671, 7.508, 14.402], [6.846, 0.553, 17.306], [8.846, 8.079, 10.439], [6.962, 9.078, 18.949], [0.173, 8.009, 13.233], [5.394, 1.826, 15.387], [1.064, 4.02, 16.003]]}, "run_times": ["melt and quench of 2 cells with the learned potential PET-MAD, 64 runs (161 atoms): 1,907 to 6,423 s each on 4 vCPUs (AMD EPYC, Intel Xeon).", "r²SCAN relaxation, 124 runs (161 atoms): 119 to 1,151 s each on 16 vCPUs (AMD EPYC, Intel Xeon).", "HSE06 single point, 4 runs (161 atoms): 482 to 932 s each on 16 vCPUs (AMD EPYC, Intel Xeon)."]}